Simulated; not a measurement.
{"material": "amorphous HfO₂", "defect": "interstitial O", "method": "These results are calculated by density functional theory, in the hybrid HSE06 unless a key names another functional. The film is modelled by 6 periodic cells, with no surface, which were chosen from 12 for a low energy and a wide gap. First the learned potential PET-MAD-S 1.6 quenched them from the melt at about 70 K/ps, with springs to keep hot anions from pairing. r²SCAN then aged each by keeping whichever of over 100 local disturbances lowered it, and r²SCAN+rVV10 relaxed it to zero stress. Plain r²SCAN then relaxed its atoms once more. Each site is a random hollow of a cell. The film only relaxes about the defect, and isn't melted or annealed with it. The search can move the defect by a bond or more, and to another place at each charge. Our plane-wave PAW DFT code relaxed each charge at fixed volume and spin, first in r²SCAN (500 eV) from distorted starts and from the neighbouring charges' structures, and then in HSE06 (450 eV) from the best of those, at Γ. Spin–orbit coupling and zero-point motion are left out. Charged cells have Kumagai and Oba's correction, and vertical levels that of Gake et al., both in our own code, with the film's dielectric constants from perturbation theory in r²SCAN, at Γ in one to three of its cells.", "known_error": "In our tests, mostly on vacancies, H and main-group guests in oxides and nitrides, a site's thermodynamic level in HSE06 moved by 0.05 eV in VASP at the same structures (root mean square), by 0.2 in a cell four times as large, and by 0.2 with 60% more starts, which moved a mean of six sites by 0.1. Most hardly moved, and a few by 1 eV or more. Those starts moved HSE06's vertical levels by 0.4 eV, and formation energies in both HSE06 and r²SCAN by 0.2, apart from two sites in Si₃N₄. Where we compared them, HSE06's gaps of such cells lay from about 1.5 eV under measured ones (SiO₂ and AlN) to about 1 over (Nb₂O₅), so whether a level near an edge is in a real film's gap isn't settled.", "check_against_measurements": "In HSE06, eleven vertical levels in amorphous oxides were 0.9 eV from measured absorption, photoemission and detrapping energies (root mean square), which misses our bar of 0.6, though an absorption also has the attraction that these leave out. The error in a change was 1.2 eV, against 2.1 for predicting none. HSE06's thermodynamic levels in two silicate glasses failed against redox potentials in melts: under 80% of pairs were in order, and changes were worse than predicting none. A melt compensates each charge and these cells don't, and the errors follow the defect's charge, by about 1 eV for each unit.", "definitions": "A level is the Fermi level at which two relaxed charges are equal in energy, whatever barrier lies between them. A vertical level keeps the atoms of its first charge, and has no attraction between electron and hole. Each method's edges are its own highest filled and lowest empty levels of the same cell with nothing added. They can be tail states, and they and the film's own traps can lie on the miscoordinated atoms that a fast quench leaves. U is the level at which a charge gains an electron less that at which it loses one. It is given only at sites where every carrier is on or beside the defect, so its mean needn't be the difference of the mean levels. A carrier counts as spread if under about half of it lies in a sphere of 15 atoms' volume. So small a cell can't hold a shallow, hydrogen-like state. A state with no unpaired electron is spin-restricted. Each method has its own state of each charge, which is the lowest that it found, except that one with a spread carrier has to be 0.7 eV lower to count, and one with a carrier trapped elsewhere 0.5 eV. Charges that weren't tried can be lower, as the film itself can trap further carriers. A bond is any contact within 0.45 Å of the covalent radii's sum that no third atom bridges at over 80°. Formation energies have the Fermi level at the method's own valence edge, and exchange atoms with O₂ molecules. They leave out what the glass itself gained, where undoing the defect shows a gain.", "charges_tried": ["+1", "0", "−1", "−2"], "sites": 6, "levels": [{"charges": "+1/0", "above_valence_edge_in_hse06_ev": {"mean": 0.96, "standard_deviation": 0.17, "sites": 6}, "below_conduction_edge_in_hse06_ev": {"mean": 4.66, "standard_deviation": 0.21, "sites": 6}, "above_valence_edge_by_site_in_hse06_ev": [1.16, 1.02, 0.94, 0.66, 0.88, 1.08], "above_valence_edge_where_all_carriers_are_on_or_beside_the_defect_in_hse06_ev": {"mean": 0.89, "standard_deviation": 0.17, "sites": 4}, "above_valence_edge_in_r2scan_ev": {"mean": 0.26, "standard_deviation": 0.18, "sites": 6}, "notes_on_hse06": ["At 2 of the 6 sites a carrier lies mainly on the film's atoms beyond the defect's first neighbours at charge +1, in a trap that the film has anyway or that the defect made, or the defect has moved."]}, {"charges": "0/−1", "above_valence_edge_in_hse06_ev": {"mean": 2.18, "standard_deviation": 0.26, "sites": 6}, "below_conduction_edge_in_hse06_ev": {"mean": 3.43, "standard_deviation": 0.32, "sites": 6}, "above_valence_edge_by_site_in_hse06_ev": [2.42, 2.35, 2.11, 2.39, 2.09, 1.75], "above_valence_edge_in_r2scan_ev": {"mean": 1.19, "standard_deviation": 0.24, "sites": 6}}, {"charges": "−1/−2", "above_valence_edge_in_hse06_ev": {"mean": 1.49, "standard_deviation": 0.17, "sites": 6}, "below_conduction_edge_in_hse06_ev": {"mean": 4.13, "standard_deviation": 0.09, "sites": 6}, "above_valence_edge_by_site_in_hse06_ev": [1.54, 1.26, 1.58, 1.43, 1.75, 1.38], "above_valence_edge_in_r2scan_ev": {"mean": 0.81, "standard_deviation": 0.14, "sites": 6}}, {"charges": "0/−2", "above_valence_edge_in_hse06_ev": {"mean": 1.84, "standard_deviation": 0.15, "sites": 6}, "below_conduction_edge_in_hse06_ev": {"mean": 3.78, "standard_deviation": 0.17, "sites": 6}, "above_valence_edge_by_site_in_hse06_ev": [1.98, 1.81, 1.84, 1.91, 1.92, 1.56], "above_valence_edge_in_r2scan_ev": {"mean": 1.0, "standard_deviation": 0.14, "sites": 6}}], "vertical_levels": [{"from_charge": "+1", "to_charge": "0", "above_valence_edge_in_hse06_ev": {"mean": 2.68, "standard_deviation": 0.51, "sites": 4}, "below_conduction_edge_in_hse06_ev": {"mean": 2.98, "standard_deviation": 0.43, "sites": 4}, "above_valence_edge_by_site_in_hse06_ev": [null, null, 3.35, 2.11, 2.65, 2.63], "notes_on_hse06": ["At 2 of the 6 sites there is no value, as a carrier lay away from the defect, the orbital nearest the gap wasn't the defect's, the changed state wasn't found on it, or a calculation failed. The mean leaves such sites out."]}, {"from_charge": "0", "to_charge": "+1", "above_valence_edge_in_hse06_ev": {"mean": -0.09, "sites": 1}, "below_conduction_edge_in_hse06_ev": {"mean": 5.7, "sites": 1}, "above_valence_edge_by_site_in_hse06_ev": [null, null, null, null, null, -0.09], "notes_on_hse06": ["At 5 of the 6 sites there is no value, as a carrier lay away from the defect, the orbital nearest the gap wasn't the defect's, the changed state wasn't found on it, or a calculation failed. The mean leaves such sites out.", "At 1 of the 6 sites it lies within the valence band."]}, {"from_charge": "0", "to_charge": "−1", "above_valence_edge_in_hse06_ev": {"mean": 5.41, "sites": 1}, "below_conduction_edge_in_hse06_ev": {"mean": 0.02, "sites": 1}, "above_valence_edge_by_site_in_hse06_ev": [null, 5.41, null, null, null, null], "notes_on_hse06": ["At 5 of the 6 sites there is no value, as a carrier lay away from the defect, the orbital nearest the gap wasn't the defect's, the changed state wasn't found on it, or a calculation failed. The mean leaves such sites out."]}, {"from_charge": "−1", "to_charge": "−2", "above_valence_edge_in_hse06_ev": {"mean": 3.25, "standard_deviation": 0.29, "sites": 6}, "below_conduction_edge_in_hse06_ev": {"mean": 2.36, "standard_deviation": 0.29, "sites": 6}, "above_valence_edge_by_site_in_hse06_ev": [3.33, 3.12, 3.24, 3.54, 3.54, 2.75]}, {"from_charge": "−2", "to_charge": "−1", "above_valence_edge_in_hse06_ev": {"mean": 0.29, "standard_deviation": 0.12, "sites": 4}, "below_conduction_edge_in_hse06_ev": {"mean": 5.37, "standard_deviation": 0.11, "sites": 4}, "above_valence_edge_by_site_in_hse06_ev": [0.4, null, 0.28, 0.13, 0.37, null], "notes_on_hse06": ["At 2 of the 6 sites there is no value, as a carrier lay away from the defect, the orbital nearest the gap wasn't the defect's, the changed state wasn't found on it, or a calculation failed. The mean leaves such sites out."]}], "u_by_charge_in_hse06_ev": {"0": {"mean": 1.19, "standard_deviation": 0.43, "sites": 4}, "−1": {"mean": -0.69, "standard_deviation": 0.32, "sites": 6}}, "states_in_hse06": [{"charge": "+1", "sites_by_where_its_carriers_lie": {"on or beside the defect": 4, "some trapped elsewhere in the film": 2}, "sites_where_it_is_the_lowest_of_the_charges_tried_somewhere_in_the_gap": 6, "sites_by_unpaired_electrons": {"1": 6}, "sites_by_element_with_most_spin": {"O": 6}, "sites_with_a_new_bond_between_anions": {"O–O": 6}, "formation_energy_in_hse06_ev": {"mean": -0.09, "standard_deviation": 0.21, "sites": 6}, "formation_energy_in_r2scan_ev": {"mean": 0.41, "standard_deviation": 0.25, "sites": 6}}, {"charge": "0", "sites_by_where_its_carriers_lie": {"on or beside the defect": 6}, "sites_where_it_is_the_lowest_of_the_charges_tried_somewhere_in_the_gap": 6, "sites_by_unpaired_electrons": {"0": 6}, "sites_with_a_new_bond_between_anions": {"O–O": 6}, "formation_energy_in_hse06_ev": {"mean": 0.87, "standard_deviation": 0.25, "sites": 6}, "formation_energy_in_r2scan_ev": {"mean": 0.67, "standard_deviation": 0.27, "sites": 6}}, {"charge": "−1", "sites_by_where_its_carriers_lie": {"on or beside the defect": 6}, "sites_where_it_is_the_lowest_of_the_charges_tried_somewhere_in_the_gap": 0, "sites_by_unpaired_electrons": {"1": 6}, "sites_by_element_with_most_spin": {"O": 6}, "formation_energy_in_hse06_ev": {"mean": 3.06, "standard_deviation": 0.14, "sites": 6}, "formation_energy_in_r2scan_ev": {"mean": 1.86, "standard_deviation": 0.14, "sites": 6}}, {"charge": "−2", "sites_where_it_is_the_lowest_of_the_charges_tried_somewhere_in_the_gap": 6, "sites_by_unpaired_electrons": {"0": 6}, "formation_energy_in_hse06_ev": {"mean": 4.54, "standard_deviation": 0.25, "sites": 6}, "formation_energy_in_r2scan_ev": {"mean": 2.67, "standard_deviation": 0.22, "sites": 6}}], "film": {"cells": 6, "atoms_in_a_cell": {"Hf": 36, "O": 72}, "atoms_of_all_its_cells_by_number_of_bonds_in_r2scan": {"Hf": {"5": 4, "6": 77, "7": 113, "8": 20, "9": 2}, "O": {"2": 9, "3": 265, "4": 152, "5": 6}}, "density_in_r2scan_rvv10_g_per_cm3": 9.64, "static_dielectric_constant_in_r2scan": 19.14, "electronic_dielectric_constant_in_r2scan": 4.52, "gap_in_hse06_ev": 5.62, "gap_in_r2scan_ev": 4.49, "cells_found_to_trap_one_hole_stably_with_nothing_added_in_hse06": "6 of 6", "level_of_that_hole_above_valence_edge_in_hse06_ev": {"mean": 1.0, "standard_deviation": 0.14, "sites": 6}, "cells_found_to_trap_one_electron_stably_with_nothing_added_in_hse06": "5 of 5", "level_of_that_electron_above_valence_edge_in_hse06_ev": {"mean": 5.04, "standard_deviation": 0.13, "sites": 5}}, "run_times": ["a batch of r²SCAN relaxations in our DFT code, 160 runs (108 to 109 atoms): 16 to 1,119 s each on 16 vCPUs (AMD EPYC, Intel Xeon).", "a batch of HSE06 relaxations in our DFT code, 51 runs (2 to 109 atoms): 22 to 1,558 s each on 16 vCPUs (AMD EPYC).", "a batch of HSE06 single points in our DFT code, 6 runs (109 atoms): 165 to 581 s each on 16 vCPUs (AMD EPYC)."]}